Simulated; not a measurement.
{"formula": "Pb3Zn3V2PoO14", "space_group": "P321", "property": "relaxed structure and formation energy", "method": {"name": "r²SCAN", "program": "dft", "known_error": "On oxides and halides in our tests, it missed measured formation enthalpies by 0.07 eV per atom and volumes by 1% on average."}, "notes": ["DFT took every step of the relaxation. No distortion of lower symmetry was looked for, except any that an order of spins or orbitals brings, so the crystal may be unstable against one.", "The values with spin–orbit coupling rest on a further run, with no atom moved. All the others leave it out. In our tests on four compounds of Pb, formation energies lay 0.12 eV per atom below measured enthalpies on average without the coupling, and 0.03 below with it.", "The hull is built from a list of measured and predicted phases of these elements, in the same method. Most of those were relaxed by a learned potential and then loosely by DFT, which in a few left the potential's cell as it was.", "In our tests the cohesive energies of 22 transition metals missed by 0.4 eV per atom on average, and a compound carries its elements' errors in proportion.", "Without spin–orbit coupling, which lowers free atoms of Tl, Pb, Bi and Po, the cohesive energy is too high.", "The density takes Po's mass number as 209.", "A label such as O1 counts that element's sites, in the structure's order.", "Our list of phases has no other structure of this formula, so none was compared.", "Nearly all the compounds of Po from which the hull is built are copies of like elements' compounds, so a missing competing phase is likelier than usual.", "Polonium has no stable isotope, so this crystal is radioactive.", "In our tests on thirteen oxides of pentavalent V, the gap in r²SCAN was from 13% narrower than the measured one to 30% wider, and more often wider."], "values": {"formation_energy_eV_per_atom": -1.734, "energy_above_hull_meV_per_atom": 11, "cohesive_energy_eV_per_atom": 4.52, "band_gap_eV": 2.41, "gap_is_direct": false, "least_direct_gap_eV": 2.47, "density_g_per_cm3": 6.62, "volume_Å3_per_atom": 14.74, "magnetic_order": "none", "formation_energy_with_spin_orbit_eV_per_atom": -1.659, "band_gap_with_spin_orbit_eV": 2.37, "least_direct_gap_with_spin_orbit_eV": 2.46, "dimensions_of_bonding": 3, "is_polar": false, "nearest_neighbours_Å": {"V–O": 1.68, "Zn–O": 1.93, "Po–O": 2.04, "Pb–O": 2.36}, "neighbours": {"Pb": "8 O (2 at 2.36, 2 at 2.78 and 4 at 2.91 Å, the nearest two 70° apart)", "Zn": "4 O (2 at 1.93 and 2 at 1.97 Å) [ZnO₄ tetrahedron, angles 103 to 131°]", "V": "4 O (1 at 1.68 and 3 at 1.73 Å) [VO₄ tetrahedron]", "Po": "6 O at 2.04 Å [PoO₆ octahedron, angles 82 to 99°]", "O1": "1 V at 1.68 Å and 3 Pb at 2.91 Å", "O2": "1 Zn at 1.93 Å, 1 Po at 2.04 Å (Zn–O–Po 116°) and 1 Pb at 2.36 Å", "O3": "1 V at 1.73 Å, 1 Zn at 1.97 Å (V–O–Zn 129°) and 2 Pb at 2.78 and 2.91 Å"}, "shortest_distances_of_other_pairs_Å": {"Zn–V": 3.34, "Zn–Po": 3.38, "Pb–Po": 3.48, "Pb–V": 3.51, "Zn–Zn": 3.69}, "lowest_mixture_of_other_formulas": [{"formula": "Pb2V2O7", "space_group": "P2_1/c", "share_of_atoms": 0.478, "formation_energy_eV_per_atom": -2.194, "structure_is_from": "the Materials Project"}, {"formula": "ZnO", "space_group": "P6_3mc", "share_of_atoms": 0.261, "formation_energy_eV_per_atom": -1.636, "structure_is_from": "the Materials Project"}, {"formula": "PbO2", "space_group": "P4_2/mnm", "share_of_atoms": 0.13, "formation_energy_eV_per_atom": -0.964, "structure_is_from": "the Materials Project"}, {"formula": "PoO2", "space_group": "Pbca", "share_of_atoms": 0.13, "formation_energy_eV_per_atom": -1.09, "structure_is_by_analogy": true}], "energy_above_that_mixture_meV_per_atom": 11}, "structure": {"cell": {"a": 8.648, "c": 5.235}, "sites": [["Pb", "3e", 0.4019, 0, 0], ["Zn", "3f", 0.7535, 0, 0.5], ["V", "2d", "1/3", "2/3", 0.5565], ["Po", "1a", 0, 0, 0], ["O", "2d", "1/3", "2/3", 0.236], ["O", "6g", 0.0867, 0.2214, 0.2249], ["O", "6g", 0.1804, 0.7192, 0.6809]], "relaxed_in": "r²SCAN", "before_relaxation": {"source": "a guess, made by putting other elements into another crystal's structure, with its cell estimated from like compounds, by learned potentials and a fit to DFT's volumes", "space_group": "P321", "cell": {"a": 8.682, "c": 5.209}, "sites": [["Pb", "3e", 0.3929, 0, 0], ["Zn", "3f", 0.757, 0, 0.5], ["V", "2d", "1/3", "2/3", 0.546], ["Po", "1a", 0, 0, 0], ["O", "2d", "1/3", "2/3", 0.2203], ["O", "6g", 0.0901, 0.2103, 0.2103], ["O", "6g", 0.1986, 0.745, 0.6676]]}}, "notes_on_the_results": {"notes": ["Through its 8 O, Pb shares edges with 4 Pb, 2 V and 1 Po, and corners with 6 Zn and 2 V. Through its 4 O, Zn shares corners with 6 Pb, 2 V and 2 Po. Through its 4 O, V shares edges with 3 Pb, and corners with 3 Pb and 3 Zn. Through its 6 O, Po shares edges with 3 Pb, and corners with 6 Zn.", "The formation energy is relative to fcc Pb, hcp Zn, bcc V, simple cubic Po and O₂ molecules.", "The PoO₂ in the mixture lies 73 meV per atom below a measured form, which is in space group Fm-3m (COD 1534201).", "The relaxed crystal is itself among the listed phases, one built by analogy with a form of Pb₃Zn₃V₂TeO₁₄.", "No moments survive from a start with parallel spins.", "The band gap is indirect, from Γ to K. The least direct gap lies at M."]}, "run_times": {"relaxation_and_ground_state": ["r²SCAN single point, 3 runs (23 atoms): from 45 s (36 k-points) to 2.1 min (36 k-points, spin-polarised) on 4 vCPUs (Intel Xeon), summing to 4.6 min.", "r²SCAN relaxation (23 atoms, 36 k-points, 13 steps): 1.7 min on 16 vCPUs (Intel Xeon).", "r²SCAN single point with band energies, 2 runs (23 atoms, 36 k-points): 37 s (bands at 39 k-points) and 44 s (bands at 58 k-points) on 16 vCPUs (Intel Xeon).", "r²SCAN+SOC single point with band energies (23 atoms, 36 k-points, bands at 11 k-points): 2.7 min on 16 vCPUs (Intel Xeon).", "Together these used 1.8 vCPU-hours."]}}